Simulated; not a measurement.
{"formula": "Ce2MgSi2", "space_group": "P4/mbm", "property": "a calculation that gave no result", "of": {"calculation": "small strains"}, "method": {"name": "small strains, for the crystal as relaxed in r²SCAN", "program": "The DFT code for the ground state"}, "notes": ["The remaining notes are on the crystal's structure and ground state.", "r²SCAN leaves the 4f electron of trivalent Ce at the Fermi level, which can make an insulator a metal. A partly filled 4f shell has several states in r²SCAN, and a calculation can end in one that is up to 0.1 eV per atom above the lowest.", "r²SCAN can give a metal moments that are too large, or that the real one lacks, and can choose the wrong order."], "caution": "The crystal's structure or ground state is in some doubt; see the notes after the results.", "structure": {"cell": {"a": 7.412, "c": 4.371}, "sites": [["Ce", "4g", 0.18, 0.68, 0], ["Mg", "2b", 0, 0, 0.5], ["Si", "4h", 0.3858, 0.8858, 0.5]], "relaxed_in": "r²SCAN", "starting_structure": "a calculated one from the Materials Project"}, "ground_state": {"method": "r²SCAN", "program": "dft", "energy_above_hull_meV_per_atom": 0, "magnetic_order": "ferrimagnetic", "kind_of_order_is_decided_in_this_method": false}, "notes_on_the_results": {"notes": ["A strained cell's electrons did not reach self-consistency.", "The remaining notes are on the crystal's structure and ground state.", "The magnetic order is undecided, since the lowest states are too close to rank with confidence."]}, "run_times": {"this_calculation": ["r²SCAN relaxation in a fixed cell for the elastic constants, with its SCF unconverged, 6 runs (40 atoms, 147 k-points, spin-polarised): 40 min to 2.0 h each on 16 vCPUs (AMD EPYC), summing to 7.5 h."]}}